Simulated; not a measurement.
{"series": "Hf0.5Zr0.5O2, in a cell of 32 formula units, as a film at 0% strain", "what_changes": "the film's plane", "about": "These values are gathered from the members' own records, and the series may have further members that aren't given here. A pair of members is compared in the methods that have both. The methods disagree on it if two put it in opposite orders, each by more than any stated margin, and it's otherwise too close to tell if one is within that margin. Signs are counted likewise. A percentage is null where the mean size is within the margin. Agreement between methods doesn't show that they're right.", "quantities": [{"quantity": "the monoclinic (P2₁/c) phase's energy over that of the polar phase in the film's named orientation, in meV per formula unit", "methods_and_checks": ["DFT, from structures that the learned potential PET-MAD proposed. Each semilocal functional has its own relaxations, and any other method is a single point on those of r²SCAN+rVV10. A film is a bulk cell, strained from its own composition's stress-free polar phase. This phase takes its lowest orientation on that plane in r²SCAN+rVV10, while the polar one that it's set against isn't turned. The other methods mostly keep that orientation, which needn't be their lowest. The nearest checks against measurements follow, for r²SCAN+rVV10. The tetragonal phase's energy over the monoclinic's at 0 K, against the heats of that change in hot HfO2 and ZrO2: 28% too high on 2 values (mark 30%); the change is 98% off. This missed our marks. Whether the dopants with which one lab found a high remanent polarisation (Y, La, Sr, Ba, Nd, Sm and Er) favour polar over monoclinic HfO2, at 6.25%, more than those with a low one (Al, Ga, In, Mg, Co and Ni): 42 of 42 pairs go the right way. This met our marks. The order within either group wasn't tested. Which way HfO2's phases move with more Y, Sr, Ba, Mg or Ce, against experiment: 5 of 6 go the right way. This met our marks. The wrong one is Mg's."], "members": [{"member": "(001)", "r²SCAN+rVV10": -34.3, "r²SCAN": -48.2, "PBEsol": -50.7, "LDA": -39.8, "HSE06": -55.8}, {"member": "(111)", "note": "Its own record lists a doubt. The cell that is listed as the monoclinic phase is strongly distorted, and lies 31% of the way to the tetragonal phase.", "r²SCAN": 26.6, "PBEsol": 36.9, "LDA": 59.2, "HSE06": 13.2}, {"member": "(011)", "r²SCAN+rVV10": 65.3, "r²SCAN": 48.2, "PBEsol": 51.0, "LDA": 70.6, "HSE06": 31.5}, {"member": "(101)", "r²SCAN+rVV10": 91.8, "r²SCAN": 92.3, "PBEsol": 83.4, "LDA": 88.7, "HSE06": 99.0}]}, {"quantity": "the tetragonal (P4₂/nmc) phase's energy over that of the polar phase in the film's named orientation, in meV per formula unit", "methods_and_checks": ["DFT, from structures that the learned potential PET-MAD proposed. Each semilocal functional has its own relaxations, and any other method is a single point on those of r²SCAN+rVV10. A film is a bulk cell, strained from its own composition's stress-free polar phase. This phase takes its lowest orientation on that plane in r²SCAN+rVV10, while the polar one that it's set against isn't turned. The other methods mostly keep that orientation, which needn't be their lowest. The nearest checks against measurements follow, for r²SCAN+rVV10. The tetragonal phase's energy over the monoclinic's at 0 K, against the heats of that change in hot HfO2 and ZrO2: 28% too high on 2 values (mark 30%); the change is 98% off. This missed our marks. Whether the dopants with which one lab found a high remanent polarisation (Y, La, Sr, Ba, Nd, Sm and Er) favour polar over monoclinic HfO2, at 6.25%, more than those with a low one (Al, Ga, In, Mg, Co and Ni): 42 of 42 pairs go the right way. This met our marks. The order within either group wasn't tested. Which way HfO2's phases move with more Y, Sr, Ba, Mg or Ce, against experiment: 5 of 6 go the right way. This met our marks. The wrong one is Mg's."], "members": [{"member": "(001)", "r²SCAN+rVV10": 58.8, "r²SCAN": 60.0, "PBEsol": 56.3, "LDA": 49.5, "HSE06": 58.5}, {"member": "(111)", "r²SCAN+rVV10": 54.5, "r²SCAN": 56.8, "PBEsol": 51.3, "LDA": 40.9, "HSE06": 54.7}, {"member": "(011)", "r²SCAN+rVV10": 58.3, "r²SCAN": 59.3, "PBEsol": 55.9, "LDA": 49.3, "HSE06": 57.9}, {"member": "(101)", "r²SCAN+rVV10": 55.2, "r²SCAN": 57.6, "PBEsol": 51.8, "LDA": 40.8, "HSE06": 55.6}], "agreement": {"margin": 2.0, "all methods": {"on_each_member's_sign": {"agree": 4, "disagree": 0}, "on_each_pair's_order": {"agree": 3, "disagree": 0, "too_close_to_tell": 3}}, "r²SCAN against r²SCAN+rVV10": {"on_each_member's_sign": {"agree": 4, "disagree": 0}, "on_each_pair's_order": {"agree": 3, "disagree": 0, "too_close_to_tell": 3}, "mean_difference": 1.72, "mean_absolute_difference_as_percent_of_the_mean_size": 3.0, "mean_absolute_difference_in_changes_between_members_as_percent_of_their_mean_size": 33.1}, "PBEsol against r²SCAN+rVV10": {"on_each_member's_sign": {"agree": 4, "disagree": 0}, "on_each_pair's_order": {"agree": 4, "disagree": 0, "too_close_to_tell": 2}, "mean_difference": -2.88, "mean_absolute_difference_as_percent_of_the_mean_size": 5.1, "mean_absolute_difference_in_changes_between_members_as_percent_of_their_mean_size": 23.1}, "LDA against r²SCAN+rVV10": {"on_each_member's_sign": {"agree": 4, "disagree": 0}, "on_each_pair's_order": {"agree": 4, "disagree": 0, "too_close_to_tell": 2}, "mean_difference": -11.6, "mean_absolute_difference_as_percent_of_the_mean_size": 20.4, "mean_absolute_difference_in_changes_between_members_as_percent_of_their_mean_size": 128.1}, "HSE06 against r²SCAN+rVV10": {"on_each_member's_sign": {"agree": 4, "disagree": 0}, "on_each_pair's_order": {"agree": 4, "disagree": 0, "too_close_to_tell": 2}, "mean_difference": -0.025, "mean_absolute_difference_as_percent_of_the_mean_size": 0.6, "mean_absolute_difference_in_changes_between_members_as_percent_of_their_mean_size": 18.1}}}, {"quantity": "the best-oriented polar phase's energy over that of the polar phase in the film's named orientation, in meV per formula unit", "methods_and_checks": ["DFT, from structures that the learned potential PET-MAD proposed. Each semilocal functional has its own relaxations, and any other method is a single point on those of r²SCAN+rVV10. A film is a bulk cell, strained from its own composition's stress-free polar phase. This phase takes its lowest orientation on that plane in r²SCAN+rVV10, while the polar one that it's set against isn't turned. The other methods mostly keep that orientation, which needn't be their lowest. The nearest checks against measurements follow, for r²SCAN+rVV10. The tetragonal phase's energy over the monoclinic's at 0 K, against the heats of that change in hot HfO2 and ZrO2: 28% too high on 2 values (mark 30%); the change is 98% off. This missed our marks. Whether the dopants with which one lab found a high remanent polarisation (Y, La, Sr, Ba, Nd, Sm and Er) favour polar over monoclinic HfO2, at 6.25%, more than those with a low one (Al, Ga, In, Mg, Co and Ni): 42 of 42 pairs go the right way. This met our marks. The order within either group wasn't tested. Which way HfO2's phases move with more Y, Sr, Ba, Mg or Ce, against experiment: 5 of 6 go the right way. This met our marks. The wrong one is Mg's."], "members": [{"member": "(001)", "r²SCAN+rVV10": 0.0, "r²SCAN": 0.0, "PBEsol": 0.0, "LDA": 0.0, "HSE06": 0.0}, {"member": "(111)", "r²SCAN+rVV10": 0.0, "r²SCAN": 0.0, "PBEsol": 0.0, "LDA": 0.0, "HSE06": 0.0}, {"member": "(011)", "r²SCAN+rVV10": 0.0, "r²SCAN": 0.0, "PBEsol": 0.0, "LDA": 0.0, "HSE06": 0.0}, {"member": "(101)", "r²SCAN+rVV10": 0.0, "r²SCAN": 0.0, "PBEsol": 0.0, "LDA": 0.0, "HSE06": 0.0}], "agreement": {"margin": 2.0, "all methods": {"on_each_member's_sign": {"agree": 0, "disagree": 0, "too_close_to_tell": 4}, "on_each_pair's_order": {"agree": 0, "disagree": 0, "too_close_to_tell": 6}}, "r²SCAN against r²SCAN+rVV10": {"on_each_member's_sign": {"agree": 0, "disagree": 0, "too_close_to_tell": 4}, "on_each_pair's_order": {"agree": 0, "disagree": 0, "too_close_to_tell": 6}, "mean_difference": 0.0, "mean_absolute_difference_as_percent_of_the_mean_size": null, "mean_absolute_difference_in_changes_between_members_as_percent_of_their_mean_size": null}, "PBEsol against r²SCAN+rVV10": {"on_each_member's_sign": {"agree": 0, "disagree": 0, "too_close_to_tell": 4}, "on_each_pair's_order": {"agree": 0, "disagree": 0, "too_close_to_tell": 6}, "mean_difference": 0.0, "mean_absolute_difference_as_percent_of_the_mean_size": null, "mean_absolute_difference_in_changes_between_members_as_percent_of_their_mean_size": null}, "LDA against r²SCAN+rVV10": {"on_each_member's_sign": {"agree": 0, "disagree": 0, "too_close_to_tell": 4}, "on_each_pair's_order": {"agree": 0, "disagree": 0, "too_close_to_tell": 6}, "mean_difference": 0.0, "mean_absolute_difference_as_percent_of_the_mean_size": null, "mean_absolute_difference_in_changes_between_members_as_percent_of_their_mean_size": null}, "HSE06 against r²SCAN+rVV10": {"on_each_member's_sign": {"agree": 0, "disagree": 0, "too_close_to_tell": 4}, "on_each_pair's_order": {"agree": 0, "disagree": 0, "too_close_to_tell": 6}, "mean_difference": 0.0, "mean_absolute_difference_as_percent_of_the_mean_size": null, "mean_absolute_difference_in_changes_between_members_as_percent_of_their_mean_size": null}}}, {"quantity": "the polar phase's gap, in eV", "methods_and_checks": ["DFT, from structures that the learned potential PET-MAD proposed. Each semilocal functional has its own relaxations, and any other method is a single point on those of r²SCAN+rVV10. A film is a bulk cell, strained from its own composition's stress-free polar phase. The gap counts a defect's level. The nearest checks against measurements follow. The HSE06 gap, against a film of Hf0.5Zr0.5O2: 6% too high on 1 value (mark 10%). This met our marks."], "members": [{"member": "(001)", "r²SCAN+rVV10": 4.58, "r²SCAN": 4.58, "PBEsol": 4.03, "LDA": 4.06, "HSE06": 5.72}, {"member": "(111)", "r²SCAN+rVV10": 4.58, "r²SCAN": 4.58, "PBEsol": 4.03, "LDA": 4.06, "HSE06": 5.72}, {"member": "(011)", "r²SCAN+rVV10": 4.58, "r²SCAN": 4.58, "PBEsol": 4.03, "LDA": 4.05, "HSE06": 5.72}, {"member": "(101)", "r²SCAN+rVV10": 4.58, "r²SCAN": 4.58, "PBEsol": 4.03, "LDA": 4.06, "HSE06": 5.72}], "agreement": {"margin": 0.03, "all methods": {"on_each_member's_sign": {"agree": 4, "disagree": 0}, "on_each_pair's_order": {"agree": 0, "disagree": 0, "too_close_to_tell": 6}}, "r²SCAN against r²SCAN+rVV10": {"on_each_member's_sign": {"agree": 4, "disagree": 0}, "on_each_pair's_order": {"agree": 0, "disagree": 0, "too_close_to_tell": 6}, "mean_difference": 0.0, "mean_absolute_difference_as_percent_of_the_mean_size": 0.0, "mean_absolute_difference_in_changes_between_members_as_percent_of_their_mean_size": null}, "PBEsol against r²SCAN+rVV10": {"on_each_member's_sign": {"agree": 4, "disagree": 0}, "on_each_pair's_order": {"agree": 0, "disagree": 0, "too_close_to_tell": 6}, "mean_difference": -0.55, "mean_absolute_difference_as_percent_of_the_mean_size": 12.0, "mean_absolute_difference_in_changes_between_members_as_percent_of_their_mean_size": null}, "LDA against r²SCAN+rVV10": {"on_each_member's_sign": {"agree": 4, "disagree": 0}, "on_each_pair's_order": {"agree": 0, "disagree": 0, "too_close_to_tell": 6}, "mean_difference": -0.523, "mean_absolute_difference_as_percent_of_the_mean_size": 11.4, "mean_absolute_difference_in_changes_between_members_as_percent_of_their_mean_size": null}, "HSE06 against r²SCAN+rVV10": {"on_each_member's_sign": {"agree": 4, "disagree": 0}, "on_each_pair's_order": {"agree": 0, "disagree": 0, "too_close_to_tell": 6}, "mean_difference": 1.14, "mean_absolute_difference_as_percent_of_the_mean_size": 24.9, "mean_absolute_difference_in_changes_between_members_as_percent_of_their_mean_size": null}}}, {"quantity": "the barrier to uniform reversal by the tetragonal structure, in meV per formula unit", "methods_and_checks": ["DFT, from structures that the learned potential PET-MAD proposed. Each semilocal functional has its own relaxations, and any other method is a single point on those of r²SCAN+rVV10. A film is a bulk cell, strained from its own composition's stress-free polar phase. A barrier is its top over the starting state, so it leaves out the larger climb from any lower structure on the way. Barriers have no measured values. The nearest checks against measurements follow, for r²SCAN+rVV10. The steepest slope of a uniform reversal's energy against its polarisation, on the route where it's least, against the coercive fields along c of (111) HfO2 films with Ce, Y or Zr: 7.7 times as large on 5 values (mark 50%). This missed our marks. Films switch by nuclei and moving walls."], "members": [{"member": "(001)", "r²SCAN+rVV10": 64.5, "r²SCAN": 63.1, "PBEsol": 61.8, "LDA": 60.5, "HSE06": 61.9}, {"member": "(111)", "r²SCAN+rVV10": 62.6, "r²SCAN": 61.4, "PBEsol": 59.5, "LDA": 57.6, "HSE06": 60.0}, {"member": "(011)", "r²SCAN+rVV10": 63.7, "r²SCAN": 62.3, "PBEsol": 61.1, "LDA": 60.2, "HSE06": 61.0}, {"member": "(101)", "r²SCAN+rVV10": 63.6, "r²SCAN": 62.5, "PBEsol": 60.4, "LDA": 58.2, "HSE06": 61.1}], "agreement": {"margin": 2.0, "all methods": {"on_each_member's_sign": {"agree": 4, "disagree": 0}, "on_each_pair's_order": {"agree": 0, "disagree": 0, "too_close_to_tell": 6}}, "r²SCAN against r²SCAN+rVV10": {"on_each_member's_sign": {"agree": 4, "disagree": 0}, "on_each_pair's_order": {"agree": 0, "disagree": 0, "too_close_to_tell": 6}, "mean_difference": -1.28, "mean_absolute_difference_as_percent_of_the_mean_size": 2.0, "mean_absolute_difference_in_changes_between_members_as_percent_of_their_mean_size": null}, "PBEsol against r²SCAN+rVV10": {"on_each_member's_sign": {"agree": 4, "disagree": 0}, "on_each_pair's_order": {"agree": 0, "disagree": 0, "too_close_to_tell": 6}, "mean_difference": -2.9, "mean_absolute_difference_as_percent_of_the_mean_size": 4.6, "mean_absolute_difference_in_changes_between_members_as_percent_of_their_mean_size": null}, "LDA against r²SCAN+rVV10": {"on_each_member's_sign": {"agree": 4, "disagree": 0}, "on_each_pair's_order": {"agree": 0, "disagree": 0, "too_close_to_tell": 6}, "mean_difference": -4.47, "mean_absolute_difference_as_percent_of_the_mean_size": 7.0, "mean_absolute_difference_in_changes_between_members_as_percent_of_their_mean_size": null}, "HSE06 against r²SCAN+rVV10": {"on_each_member's_sign": {"agree": 4, "disagree": 0}, "on_each_pair's_order": {"agree": 0, "disagree": 0, "too_close_to_tell": 6}, "mean_difference": -2.6, "mean_absolute_difference_as_percent_of_the_mean_size": 4.1, "mean_absolute_difference_in_changes_between_members_as_percent_of_their_mean_size": null}}}, {"quantity": "the barrier to uniform reversal across the cation planes, in meV per formula unit", "methods_and_checks": ["DFT, from structures that the learned potential PET-MAD proposed. Each semilocal functional has its own relaxations, and any other method is a single point on those of r²SCAN+rVV10. A film is a bulk cell, strained from its own composition's stress-free polar phase. A barrier is its top over the starting state, so it leaves out the larger climb from any lower structure on the way. Barriers have no measured values. The nearest checks against measurements follow, for r²SCAN+rVV10. The steepest slope of a uniform reversal's energy against its polarisation, on the route where it's least, against the coercive fields along c of (111) HfO2 films with Ce, Y or Zr: 7.7 times as large on 5 values (mark 50%). This missed our marks. Films switch by nuclei and moving walls."], "members": [{"member": "(001)", "r²SCAN+rVV10": 150.5, "r²SCAN": 164.5, "PBEsol": 154.6, "LDA": 150.6, "HSE06": 183.8}, {"member": "(111)", "r²SCAN+rVV10": 151.6, "r²SCAN": 164.3, "PBEsol": 155.5, "LDA": 154.0, "HSE06": 182.9}, {"member": "(011)", "r²SCAN+rVV10": 151.0, "r²SCAN": 163.7, "PBEsol": 155.0, "LDA": 152.7, "HSE06": 183.1}, {"member": "(101)", "r²SCAN+rVV10": 153.9, "r²SCAN": 167.3, "PBEsol": 157.8, "LDA": 154.7, "HSE06": 185.2}], "agreement": {"margin": 2.0, "all methods": {"on_each_member's_sign": {"agree": 4, "disagree": 0}, "on_each_pair's_order": {"agree": 0, "disagree": 0, "too_close_to_tell": 6}}, "r²SCAN against r²SCAN+rVV10": {"on_each_member's_sign": {"agree": 4, "disagree": 0}, "on_each_pair's_order": {"agree": 3, "disagree": 0, "too_close_to_tell": 3}, "mean_difference": 13.2, "mean_absolute_difference_as_percent_of_the_mean_size": 8.7, "mean_absolute_difference_in_changes_between_members_as_percent_of_their_mean_size": null}, "PBEsol against r²SCAN+rVV10": {"on_each_member's_sign": {"agree": 4, "disagree": 0}, "on_each_pair's_order": {"agree": 3, "disagree": 0, "too_close_to_tell": 3}, "mean_difference": 3.98, "mean_absolute_difference_as_percent_of_the_mean_size": 2.6, "mean_absolute_difference_in_changes_between_members_as_percent_of_their_mean_size": null}, "LDA against r²SCAN+rVV10": {"on_each_member's_sign": {"agree": 4, "disagree": 0}, "on_each_pair's_order": {"agree": 1, "disagree": 0, "too_close_to_tell": 5}, "mean_difference": 1.25, "mean_absolute_difference_as_percent_of_the_mean_size": 0.8, "mean_absolute_difference_in_changes_between_members_as_percent_of_their_mean_size": null}, "HSE06 against r²SCAN+rVV10": {"on_each_member's_sign": {"agree": 4, "disagree": 0}, "on_each_pair's_order": {"agree": 2, "disagree": 0, "too_close_to_tell": 4}, "mean_difference": 32.0, "mean_absolute_difference_as_percent_of_the_mean_size": 21.1, "mean_absolute_difference_in_changes_between_members_as_percent_of_their_mean_size": null}}}, {"quantity": "the barrier on the lowest free path found, in meV per formula unit", "methods_and_checks": ["DFT, from structures that the learned potential PET-MAD proposed. Each semilocal functional has its own relaxations, and any other method is a single point on those of r²SCAN+rVV10. A film is a bulk cell, strained from its own composition's stress-free polar phase. A barrier is its top over the starting state, so it leaves out the larger climb from any lower structure on the way. On a free path the rows of atoms needn't reverse in step, so its barrier depends on the cell's size. The main method is r²SCAN+rVV10. The other methods have only the saddle that is highest in the main one. Barriers have no measured values. The nearest checks against measurements follow, for r²SCAN+rVV10. The steepest slope of a uniform reversal's energy against its polarisation, on the route where it's least, against the coercive fields along c of (111) HfO2 films with Ce, Y or Zr: 7.7 times as large on 5 values (mark 50%). This missed our marks. Films switch by nuclei and moving walls."], "members": [{"member": "(001)", "r²SCAN+rVV10": 35.5, "r²SCAN": 36.3, "PBEsol": 32.4, "LDA": 34.7, "HSE06": 38.9}, {"member": "(111)", "r²SCAN+rVV10": 57.8, "r²SCAN": 62.1, "PBEsol": 57.2, "LDA": 57.0}, {"member": "(011)", "r²SCAN+rVV10": 56.4, "r²SCAN": 61.1, "PBEsol": 56.0, "LDA": 55.8, "HSE06": 66.8}, {"member": "(101)", "r²SCAN+rVV10": 57.3, "PBEsol": 56.6, "LDA": 56.3}]}, {"quantity": "the polarisation that reverses by the tetragonal structure, in μC/cm²", "methods_and_checks": ["DFT, from structures that the learned potential PET-MAD proposed. Each semilocal functional has its own relaxations, and any other method is a single point on those of r²SCAN+rVV10. A film is a bulk cell, strained from its own composition's stress-free polar phase. The nearest checks against measurements follow, for r²SCAN+rVV10. The polarisation by the tetragonal route, against spontaneous ones inferred from Y-doped HfO2 films: 12% off on 3 values (mark 20%). This met our marks. That polarisation, against √3 times the remanent one of (111) HfO2 films with Ce, Y or Zr: 2.1 times as large on 5 values (mark 20%); the changes are 46% off; 2 of 2 go the right way. This missed our marks. A remanent value counts only the part of a film that is polar and switches."], "members": [{"member": "(001)", "r²SCAN+rVV10": 53.8, "r²SCAN": 52.0, "PBEsol": 54.5, "LDA": 56.6}, {"member": "(111)", "r²SCAN+rVV10": 53.8, "r²SCAN": 52.0, "PBEsol": 54.5, "LDA": 56.6}, {"member": "(011)", "r²SCAN+rVV10": 53.8, "r²SCAN": 52.0, "PBEsol": 54.5, "LDA": 56.6}, {"member": "(101)", "r²SCAN+rVV10": 53.9, "r²SCAN": 52.0, "PBEsol": 54.5, "LDA": 56.7}], "agreement": {"margin": 0.3, "all methods": {"on_each_member's_sign": {"agree": 4, "disagree": 0}, "on_each_pair's_order": {"agree": 0, "disagree": 0, "too_close_to_tell": 6}}, "r²SCAN against r²SCAN+rVV10": {"on_each_member's_sign": {"agree": 4, "disagree": 0}, "on_each_pair's_order": {"agree": 0, "disagree": 0, "too_close_to_tell": 6}, "mean_difference": -1.82, "mean_absolute_difference_as_percent_of_the_mean_size": 3.4, "mean_absolute_difference_in_changes_between_members_as_percent_of_their_mean_size": null}, "PBEsol against r²SCAN+rVV10": {"on_each_member's_sign": {"agree": 4, "disagree": 0}, "on_each_pair's_order": {"agree": 0, "disagree": 0, "too_close_to_tell": 6}, "mean_difference": 0.675, "mean_absolute_difference_as_percent_of_the_mean_size": 1.3, "mean_absolute_difference_in_changes_between_members_as_percent_of_their_mean_size": null}, "LDA against r²SCAN+rVV10": {"on_each_member's_sign": {"agree": 4, "disagree": 0}, "on_each_pair's_order": {"agree": 0, "disagree": 0, "too_close_to_tell": 6}, "mean_difference": 2.8, "mean_absolute_difference_as_percent_of_the_mean_size": 5.2, "mean_absolute_difference_in_changes_between_members_as_percent_of_their_mean_size": null}}}, {"quantity": "the polarisation that reverses across the cation planes, in μC/cm²", "methods_and_checks": ["DFT, from structures that the learned potential PET-MAD proposed. Each semilocal functional has its own relaxations, and any other method is a single point on those of r²SCAN+rVV10. A film is a bulk cell, strained from its own composition's stress-free polar phase. The nearest checks against measurements follow, for r²SCAN+rVV10. The polarisation by the tetragonal route, against spontaneous ones inferred from Y-doped HfO2 films: 12% off on 3 values (mark 20%). This met our marks. That polarisation, against √3 times the remanent one of (111) HfO2 films with Ce, Y or Zr: 2.1 times as large on 5 values (mark 20%); the changes are 46% off; 2 of 2 go the right way. This missed our marks. A remanent value counts only the part of a film that is polar and switches."], "members": [{"member": "(001)", "r²SCAN": 68.5, "PBEsol": 66.9, "LDA": 66.8}, {"member": "(111)", "r²SCAN": 68.5, "PBEsol": 66.9, "LDA": 66.8}, {"member": "(011)", "r²SCAN": 68.5, "PBEsol": 66.9, "LDA": 66.7}, {"member": "(101)", "r²SCAN": 68.5, "PBEsol": 66.9, "LDA": 66.8}]}]}